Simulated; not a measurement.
{"formula": "Hf3Zr3MnBi2", "space_group": "P-62m", "property": "electric field gradients and quadrupole couplings", "method": {"name": "r²SCAN", "program": "dft", "known_error": "In our tests on 74 crystals, none a known magnet or with a U, 83 quadrupole couplings lay typically 10% from the measured ones, but small ones can be far off, and in four salts with nearly degenerate d orbitals Fe's Mössbauer splittings were mostly 1.6 to 3 times too large."}, "notes": ["The gradients are for atoms at rest. Vzz is the tensor's principal value of largest size. A coupling is the size of eQVzz/h, for the isotope's tabulated quadrupole moment Q (Stone, IAEA, INDC(NDS)-0833, 2021, and for Bi arXiv:2503.19488). The gradients are calculated with harder PAW data than usual, which can change the gradients at elements other than Bi by about a tenth.", "Spin–orbit coupling is left out, which can move the gradients at and beside Hf and Bi. In our tests it moved some heavy elements' by next to nothing, and Bi's in Bi₂Se₃ by over half.", "The gradients are those of the magnetic state, whose order, uneven filling of the orbitals or slight distortion can give a site a gradient or an asymmetry that the structure's symmetry forbids. Where it makes a site's atoms differ, the largest is given. An NQR line leaves out the hyperfine field of that order, which would split it.", "The remaining notes are on the crystal's structure and ground state.", "r²SCAN can give a metal moments that are too large, or that the real one lacks, and can choose the wrong order."], "caution": "Some of these results are doubtful; see the notes after them.", "values": {"sites": {"Hf": {"Vzz_1e21_V_per_m2": -6.43, "asymmetry": 0.22, "isotope": "177Hf", "quadrupole_coupling_size_MHz": 524, "highest_NQR_line_MHz": 112}, "Zr": {"Vzz_1e21_V_per_m2": -7.32, "asymmetry": 0.65, "isotope": "91Zr", "quadrupole_coupling_size_MHz": 31.2, "highest_NQR_line_MHz": 8.74}, "Mn": {"Vzz_1e21_V_per_m2": 2.48, "asymmetry": 0.1, "isotope": "55Mn", "quadrupole_coupling_size_MHz": 19.8, "highest_NQR_line_MHz": 5.92}, "Bi": {"Vzz_1e21_V_per_m2": 1.7, "asymmetry": 0.06, "Vzz_axis": "along c", "isotope": "209Bi", "quadrupole_coupling_size_MHz": 17.4, "highest_NQR_line_MHz": 2.89}}}, "structure": {"cell": {"a": 7.791, "c": 3.806}, "sites": [["Hf", "3f", 0.2348, 0, 0], ["Zr", "3g", 0.6083, 0, 0.5], ["Mn", "1b", 0, 0, 0.5], ["Bi", "2c", "1/3", "2/3", 0]], "relaxed_in": "r²SCAN", "starting_structure": "a calculated one from the Open Quantum Materials Database"}, "ground_state": {"method": "r²SCAN", "program": "dft", "energy_above_hull_meV_per_atom": 0, "magnetic_order": "antiferromagnetic"}, "notes_on_the_results": {"notes": ["By Löwdin's projections, Bi's p orbital along the axis of Vzz holds 1.22 electrons, and the two across it 1.26 each on average. These counts move charge from anions to cations, so they compare only between sites with like neighbours, and to about 0.03 electron. In our tests an imbalance of under 0.2 electron followed the gradient poorly.", "At Hf, Zr and Mn, a coarser mesh of k-points may change the gradient by up to a quarter, or by 0.04 × 10²¹ V/m² where it is small."]}, "run_times": {"this_property": ["r²SCAN single point with electric field gradients, 2 runs (18 atoms, spin-polarised, 800 eV cutoff): 9.4 min (240 k-points) and 26 min (504 k-points) on 16 vCPUs (AMD EPYC).", "r²SCAN single point (18 atoms, 312 k-points, spin-polarised): 2.6 min on 16 vCPUs (AMD EPYC).", "Together these used 10 vCPU-hours."]}}